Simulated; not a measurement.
{"fragment": "CH3F", "formula": "CH3F", "face": "HfSi(210)", "about": "Part of a network of reactions for the thermal atomic layer deposition of HfSi on itself. The slab was cut from the crystal at rev-vdW-DF2's lattice (a = 6.878, b = 3.778, c = 5.234 Å), and is 6.0 Å thick, with its lowest 42% of atoms held and Si outermost. In rev-vdW-DF2 it had the lowest surface energy of 39 endings of 9 low-index faces that aren't polar, each in its smallest cell, at chemical potentials midway between those of the film's equilibria with its two neighbouring solids. In rev-vdW-DF2's tests of this slab with Cl, CO and an adatom, a finer k-mesh than the energies' moved an energy of adsorption by up to 0.004 eV (0.2%), a wider cell (where the site was the same) by 0.009 eV (0.5%), and more held layers by 0.07 eV (4.1%), where the percentages are of those energies' mean size.", "method": "Plane-wave PAW DFT. rev-vdW-DF2 made the structures and vibrations, from starts that learned potentials proposed, and r²SCAN+rVV10, optB88-vdW and RPBE are single points on those structures. optB88-vdW is close kin to rev-vdW-DF2, so their agreement shows little, and RPBE has no dispersion, so it binds large fragments too weakly. A star marks what is adsorbed. Each fragment is alone in its cell on a clean face, where a film that grows is crowded and rough. Energies are electronic, with no zero-point energy unless they say so. The slab is Hf24Si24, with its lowest 20 atoms held, in a cell of 1.07 nm² by 22.5 Å, with a dipole correction. Its k-mesh is 2×2 shifted for structures and 3×3 for energies, which are extrapolated from a Gaussian smearing of 0.2 eV. Each energy had a search for lower electronic states. rev-vdW-DF2's also tested for a magnet, and the other methods have spin only where it found one. Free molecules and solids were relaxed in rev-vdW-DF2 too, in cells and meshes of their own, and each method has one cutoff for them and the slab. Atoms count as bonded within 1.22 times the sum of their covalent radii plus 0.1 Å, and hollows of different stacking aren't told apart. Wavenumbers are with the slab held still, so by the reduced mass the stretch of a bond to one of its atoms is too low, by up to about half where that atom is much the lighter.", "search": "The learned potential PET-MAD relaxed 40 starts, which were made by docking it at random sites. It then tried 16 changes to the lowest. Another learned potential relaxed 96 more starts. DFT relaxed 4 of the proposed structures.", "known_errors": ["Against 9 binding energies of H, O and small molecules on Ru, Rh and Ir, derived from measurements, the mean absolute error was 0.33 eV (29% of the mean size) in rev-vdW-DF2, 0.49 (43%) in r²SCAN+rVV10, 0.33 (29%) in optB88-vdW and 0.29 (25%) in RPBE. In rev-vdW-DF2, all of them were too strong. RPBE's error is mostly that of NH₃ and two alkanes, which it binds too weakly or not at all. In rev-vdW-DF2, 7 differences between them of over 0.2 eV (0.61 on average) were 25% off, and 100% had the right sign. So rev-vdW-DF2 missed our pass mark (0.2 eV and 25%, with differences under 50% off and 85% right in sign). Trends between faces are barely tested. No measured case had a halogen, a precursor or a large ligand, or was on Mo or a compound.", "A random 75 early fragments were searched again, about three times as hard and from another seed. In rev-vdW-DF2 that found a state over 0.1 eV lower (3% of a mean formation energy) in 6 of them, by at most 0.8 eV. The larger ones among them had had about 50 to 65 starts on PET-MAD, where later ones have 112."], "adsorption_energy_eV": {"reaction": "CH3F(g) → CH3F*", "rev-vdW-DF2": -0.61, "r²SCAN+rVV10": -0.73, "optB88-vdW": -0.66, "RPBE": -0.17, "range": "0.56 eV, 103% of their mean size (0.12 eV without RPBE)", "signs": "agree"}, "formation_energy_eV": {"reaction": "CH4(g) + HF(g) → CH3F* + H2(g)", "rev-vdW-DF2": 0.5, "r²SCAN+rVV10": 0.47, "optB88-vdW": 0.41, "RPBE": 1.04, "range": "0.63 eV, 104% of their mean size (0.09 eV without RPBE)", "signs": "agree"}, "desorption": {"about": "Whole, by detailed balance with an ideal gas, assuming that every collision sticks with no barrier, on 15 sites a nm². It may react sooner. The adsorbate's atoms vibrate harmonically on a rigid slab, with imaginary modes and those under 50 cm⁻¹ raised to that, which understates the entropy of what is loosely bound.", "°C": [200, 300, 400], "rev-vdW-DF2_zero_point_change_on_adsorbing_eV": 0.04, "free_energy_of_adsorption_at_10_Pa_eV": {"rev-vdW-DF2": [0.47, 0.69, 0.89], "r²SCAN+rVV10": [0.35, 0.57, 0.77], "optB88-vdW": [0.42, 0.63, 0.84]}, "log10_rate_constant_per_s": {"rev-vdW-DF2": [9.2, 10.1, 10.8], "r²SCAN+rVV10": [7.9, 9.1, 9.9], "optB88-vdW": [8.6, 9.7, 10.4], "range": [1.3, 1.0, 0.9]}, "unbound_at_this_structure_or_too_weakly_bound_for_a_rate_in": ["RPBE"]}, "in_rev-vdW-DF2": {"bonded": "F to 1 Hf", "bonds_to_the_slab_Å": {"F5–Hf(s)": [2.33]}, "own_bonds_Å": {"C1–H2": 1.1, "C1–H3": 1.1, "C1–H4": 1.09, "C1–F5": 1.44}, "bader_charge_e": -0.04, "bader_charges_e": {"C1": 0.45, "H2": 0.06, "H3": 0.06, "H4": 0.06, "F5": -0.68}, "work_function_eV": {"clean": 4.4, "with_it": 3.71}, "d_band_centre_of_the_bonded_atoms_when_clean_eV": 1.36, "largest_move_of_a_slab_atom_Å": 0.1, "wavenumbers_cm-1": "39 68 88 124 156 210 884 1135 1142 1408 1420 1427 2960 3065 3081", "poses_and_their_eV_above_it_on_the_structures_mesh": [["F to 1 Hf", 0.0], ["F to 1 Hf", 0.02]], "structure_Å": "C1 0.00 0.00 2.79; H2 0.90 0.59 2.58; H3 -0.91 0.53 2.48; H4 -0.05 -0.35 3.83; F5 0.09 -1.19 1.98; Hf(s) 0.30 -1.34 -0.34"}, "run_times": ["a search for a fragment's poses with the learned potential PET-MAD (53 atoms): 97 s on 16 vCPUs (AMD EPYC).", "relaxations with a learned potential, and not DFT (53 atoms): 4 s on one shared H100.", "rev-vdW-DF2 relaxation of a slab, 5 runs (48 to 53 atoms): 69 to 139 s each on 16 vCPUs (AMD EPYC, Intel Xeon).", "rev-vdW-DF2 single point on a slab, with a search for lower electronic states, 3 runs (48 to 53 atoms): 25 to 255 s each on 16 vCPUs (Intel Xeon).", "r²SCAN+rVV10 single point on a slab, with a search for lower electronic states, 2 runs (48 to 53 atoms): 90 to 94 s each on 16 vCPUs (AMD EPYC).", "optB88-vdW single point on a slab, with a search for lower electronic states, 2 runs (48 to 53 atoms): 50 to 81 s each on 16 vCPUs (AMD EPYC, Intel Xeon).", "RPBE single point on a slab, with a search for lower electronic states, 2 runs (48 to 53 atoms): 24 to 64 s each on 16 vCPUs (AMD EPYC, Intel Xeon).", "rev-vdW-DF2 force constants of an adsorbate by finite differences in the DFT code (53 atoms): 440 s on 16 vCPUs (Intel Xeon)."]}